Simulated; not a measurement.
{"formula": "InP3O9", "space_group": "Cc", "property": "band gap", "method": {"name": "HSE06, without phonons or spin–orbit coupling, but for the values that name the coupling", "program": "dft"}, "structure": {"cell": {"a": 13.616, "b": 6.611, "c": 9.703, "beta": 127.56}, "sites": [["In", "4a", 0, 0.2352, 0], ["P", "4a", 0.1447, 0.1045, 0.8289], ["P", "4a", 0.2438, 0.4291, 0.7293], ["P", "4a", 0.355, 0.0835, 0.671], ["O", "4a", 0.0367, 0.1198, 0.831], ["O", "4a", 0.1359, 0.0478, 0.2086], ["O", "4a", 0.1605, 0.4167, 0.0973], ["O", "4a", 0.1685, 0.3211, 0.785], ["O", "4a", 0.2599, 0.2599, 0.6267], ["O", "4a", 0.27, 0.073, 0.0189], ["O", "4a", 0.3661, 0.4944, 0.8902], ["O", "4a", 0.397, 0.0142, 0.3372], ["O", "4a", 0.4523, 0.1621, 0.6598]], "relaxed_in": "r²SCAN", "starting_structure": "a calculated one from the Materials Project"}, "values": {"band_gap_eV": 6.62, "gap_type": "direct", "valence_top_at": "Γ", "conduction_bottom_at": "Γ", "least_direct_gap_eV": 6.62, "band_gap_with_spin_orbit_eV": 6.62}, "measured": ["Measured on In(PO3)3 (phase not stated): band gap 5.6 eV."], "ground_state": {"method": "r²SCAN", "program": "dft", "energy_above_hull_meV_per_atom": 0, "band_gap_eV": 5.42, "magnetic_order": "none"}, "notes_on_the_results": {"notes": ["Spin–orbit coupling doesn't change the gap in r²SCAN on this structure, and so is taken not to change HSE06's."], "on_the_method": {"known_error": "In our tests on 19 crystals other than halides to which it gave over 6 eV, HSE06 missed the measured gap, mostly an edge of absorption, by 0.65 eV on average, and was usually too narrow."}}, "run_times": {"this_property": ["HSE06 single point with band energies (26 atoms, 18 k-points, bands at 2 k-points): 32 s on 16 vCPUs (AMD EPYC).", "r²SCAN+SOC single point with band energies (26 atoms, 36 k-points, with a search for the band edges over many further k-points): 92 s on 16 vCPUs (AMD EPYC).", "Together these used 33 vCPU-minutes.", "Of these, the runs added for a study of the band edges with spin–orbit coupling (methods run: r²SCAN+SOC) used 25 vCPU-minutes.", "A calculation may also rest on runs that weren't added for it."]}}